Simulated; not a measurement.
{"formula": "Fr2RbMoF6", "space_group": "Fm-3m", "property": "Bader charges", "method": {"name": "r²SCAN+U (U = 2.7 eV on Mo), with Bader's analysis of the density", "program": "our DFT code", "known_error": "In our tests on over 100 crystals, our DFT code's and VASP's mean charges of an element differed by 0.01 e in the median, and by about 0.3 e at most, in perchlorates, where our DFT code's match a calculation with all the electrons."}, "notes": ["A Bader charge is not an oxidation state: in a salt it's usually smaller, and in an alloy it also counts how the atoms share the space.", "Our own script averages the atoms' charges, and gives any maximum of the density on a bond between two like atoms of a non-metal or metalloid to those atoms.", "The values leave out spin–orbit coupling.", "The remaining notes are on the crystal's structure and ground state.", "Nearly all the compounds of Fr from which the hull is built are copies of like elements' compounds, so a missing competing phase is likelier than usual.", "The gap in r²SCAN+U may be too narrow, but a U on Mo or W can also open a gap in a crystal that is really a metal.", "r²SCAN+U can choose the wrong magnetic order, or give one to a crystal that really has none."], "caution": "The crystal's structure or ground state is in some doubt; see the notes after the results.", "structure": {"cell": {"a": 9.487}, "sites": [["Fr", "8c", 0.25, 0.25, 0.25], ["Rb", "4a", 0, 0, 0], ["Mo", "4b", 0.5, 0.5, 0.5], ["F", "24e", 0.2821, 0, 0]], "relaxed_in": "r²SCAN+U (U = 2.7 eV on Mo)", "starting_structure": "a guess, made by putting other elements into another crystal's structure, with its cell estimated from like compounds, by learned potentials and a fit to DFT's volumes"}, "values": {"mean_charges_e": {"Fr": 0.94, "Rb": 0.9, "Mo": 2.14, "F": -0.82}, "mean_basin_volumes_Å3": {"Fr": 40.0, "Rb": 23.6, "Mo": 12.5, "F": 16.2}}, "ground_state": {"method": "r²SCAN+U", "program": "our DFT code", "energy_above_hull_meV_per_atom": 0, "magnetic_order": "ferromagnetic", "kind_of_order_is_decided_in_this_method": false}, "notes_on_the_results": {"notes": ["The remaining notes are on the crystal's structure and ground state.", "The magnetic order is undecided, since the lowest states are too close to rank with confidence.", "The gap depends on the order: in r²SCAN+U and on the same k-points, another state, with opposed spins and no net moment, has a gap that is 0.07 eV wider."]}, "run_times": {"this_property": ["Our DFT code, r²SCAN+U single point with Bader charges (10 atoms, 6×6×6 k-mesh, spin-polarised): 41 s on 4 vCPUs (Intel Xeon)."]}}